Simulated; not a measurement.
{"formula": "BaMnS3", "space_group": "Pnma", "property": "band gap and magnetic moments under pressure", "method": {"name": "r²SCAN, from cells of slightly less and more volume with the shape and atoms relaxed, at 0 K", "program": "dft", "known_error": "In our tests of r²SCAN on nine mostly stiff crystals without moments, the gap's dE/d ln V was on average 1.0 eV from the measured one and its dE/dP 7 meV per GPa, though a soft crystal's error per GPa can be many times that, and those tests say nothing of a magnet's slopes."}, "notes": ["The remaining notes are on the crystal's structure and ground state.", "r²SCAN can choose the wrong magnetic order, or give one to a crystal that really has none."], "caution": "The crystal's structure or ground state is in some doubt; see the notes after the results.", "values": {"gap_slope_with_pressure_meV_per_GPa": -50.3, "gap_slope_with_log_volume_eV": 2.26, "least_direct_gap_slope_with_log_volume_eV": 2.26, "log_moment_slope_with_log_volume": 0.37, "hydrostatic_bulk_modulus_GPa": 44.9}, "structure": {"cell": {"a": 5.861, "b": 6.699, "c": 11.489}, "sites": [["Ba", "4c", 0.2414, 0.25, 0.0855], ["Mn", "4c", 0.0651, 0.25, 0.7502], ["S", "4c", 0.32, 0.25, 0.5905], ["S", "8d", 0.1811, 0.5131, 0.3308]], "relaxed_in": "r²SCAN", "starting_structure": "a calculated one from the Open Quantum Materials Database"}, "ground_state": {"method": "r²SCAN", "program": "dft", "energy_above_hull_meV_per_atom": 0, "band_gap_eV": 0.6, "magnetic_order": "antiferromagnetic"}, "notes_on_the_results": {"notes": ["With 2% less and more volume (steps of 0.02 in ln V), and the shape and atoms relaxed, in the same magnetic order, the pressure changes by +0.94 and −0.85 GPa, which is a bulk modulus of 44.9 GPa. Each 1% of volume changes a by 0.35%, b by 0.35% and c by 0.30%.", "The r²SCAN gap changes by −47 meV when squeezed and by +44 meV when stretched, so dE/d ln V is 2.26 eV and dE/dP is −50.3 meV per GPa.", "The gap stays direct, so the least direct gap has nearly the same slope.", "The integral of the spin density's size, which is 0.74 μB per atom, changes by −0.75% when squeezed and by +0.72% when stretched, so d ln m/d ln V is 0.37.", "The remaining notes are on the crystal's structure and ground state.", "Without a U, the gap in r²SCAN of a compound with moments on an open d shell can be several times too narrow."]}, "run_times": {"this_property": ["r²SCAN relaxation in a fixed cell, 9 runs (40 atoms, 48 k-points, spin-polarised): from 47 s (2 steps) to 2.3 min (4 steps) on 16 vCPUs, summing to 10 min.", "r²SCAN single point with band energies, 3 runs (40 atoms, 48 k-points, bands at 21 k-points, spin-polarised): 39 to 57 s each on 16 vCPUs (AMD EPYC), summing to 2.5 min.", "Together these used 3.4 vCPU-hours."]}}